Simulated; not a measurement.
{"formula": "CaPaAsO2", "space_group": "I4mm", "property": "spin–orbit splittings at the band edges", "method": {"name": "r²SCAN with spin–orbit coupling", "program": "dft", "known_error": "In our tests on 11 semiconductors with no atom heavier than tellurium, r²SCAN's split-off energies were typically 5% under the measured ones (in Carrier and Wei, arXiv:cond-mat/0403409), while its gaps are usually too narrow, and its spin splittings have had only one test against measurement (Sakano et al., arXiv:1205.3005)."}, "notes": ["The bands, and so the gap, were made self-consistent with spin–orbit coupling, with no atom moved.", "Coordinates of k are in the reciprocal axes of the conventional cell.", "The remaining notes are on the crystal's structure and ground state.", "Few compounds of Pa have been made, so a missing competing phase is likelier than usual.", "The ground state's two gaps alone don't show whether spin–orbit coupling has inverted the bands.", "Where empty 5f levels set the gap, that in r²SCAN can be far narrower than a hybrid functional's, and we haven't tested it against measurement.", "With spin–orbit coupling a gap in r²SCAN is usually too narrow, unless the bands are inverted, so it needn't be nearer the real one than the gap without."], "caution": "Some of these results are doubtful; see the notes after them.", "values": {"r²SCAN_gap_without_the_coupling_eV": 0.43, "r²SCAN_gap_with_the_coupling_eV": 0.25, "valence_top_at": "near k = (0.02, 0.02, 0)", "conduction_bottom_at": "near k = (0.03, 0.03, 1)", "valence_spin_splitting_meV": 100, "valence_spin_splitting_coefficient_α_eV_Å": 1.3, "conduction_spin_splitting_meV": 190, "conduction_spin_splitting_coefficient_α_eV_Å": 1.7}, "structure": {"cell": {"a": 3.8, "c": 12.187}, "sites": [["Ca", "2a", 0, 0, 0], ["Pa", "2a", 0, 0, 0.2984], ["As", "2a", 0, 0, 0.6604], ["O", "4b", 0, 0.5, 0.3882]], "relaxed_in": "r²SCAN", "starting_structure": "a calculated one from the Alexandria database"}, "ground_state": {"method": "r²SCAN", "program": "dft", "energy_above_hull_meV_per_atom": 35, "magnetic_order": "none"}, "notes_on_the_results": {"notes": ["In so narrow a gap the coupling may have inverted the bands, which this calculation doesn't check.", "r²SCAN's gap with the coupling, 0.25 eV, is well under HSE06's with spin–orbit coupling, 0.51, which can make the spin splittings many times too large.", "Without the coupling, neither edge is a threefold level that lies clear of the other bands, so no split-off energy is given.", "Spins at the valence edge: the band's two branches lie 103 meV apart. The edge lies 0.043 Å⁻¹ from Γ, where time reversal makes them meet, and 32 meV higher than the band there. Near Γ they part by 2αk, with a linear coefficient α of 1.31 eV Å across [0 0 1] and next to nothing along it. The two branches carry next to no spin. What they have is about 8% of a full spin, and its share on one axis, 50%, doesn't count.", "Spins at the conduction edge: the band's two branches lie 191 meV apart. The edge lies 0.065 Å⁻¹ from the zone-boundary point k = (0, 0, 1), where time reversal makes them meet, and 62 meV lower than the band there. Near that point they part by 2αk, with a linear coefficient α of 1.74 eV Å across [0 0 1] and next to nothing along it. The spins circle round the point at right angles to k, in Rashba's pattern. Their component along any one axis makes up at most 50% of their squared length, with each direction of k weighted by its splitting squared. Rashba's pattern makes up 100% of the spins' squared length, with the same weights."]}, "run_times": {"this_property": ["r²SCAN+SOC single point with band energies (5 atoms, 147 k-points, with a search for the band edges over many further k-points): 15 s on 16 vCPUs (Intel Xeon)."]}}